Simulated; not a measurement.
{"series": "H that takes the H off one passivated site (at H137, a dangling bond on Si, backed by three Si) in a stack of SiO₂ on Si(001), by that H", "what_changes": "that H", "about": "These values are gathered from the members' own records, and the series may have further members that aren't given here. A pair of members is compared in the methods that have both. The methods disagree on it if two put it in opposite orders, each by more than any stated margin, and it's otherwise too close to tell if one is within that margin. Signs are counted likewise. A percentage is null where the mean size is within the margin. Agreement between methods doesn't show that they're right.", "quantities": [{"quantity": "the barrier from the start, in eV", "methods_and_checks": ["Plane-wave PAW DFT, with waves that fade out about a cutoff of 510 eV and end at 561, the one k-point (¼, ¼, ¼) and 0.01 eV of Gaussian smearing. A learned potential proposed each route, and r²SCAN and HSE06 each relaxed its ends and its elastic band, unless a member's note says otherwise. The other hybrids are single points on HSE06's path, and the other functionals on r²SCAN's. Each member has its own lowest route, so the partner atoms can differ, as well as what the series changes. A route has a start and an end. Each is this route's own local minimum, with the reactants or the products side by side, and their lowest form can lie well under it. A site alone was relaxed once from the clean stack's structure, with no search for lower forms. Against 10 measured activation energies of H₂'s reaction with dangling bonds and of the H's loss, with zero-point terms, HSE06 was 0.35 eV off on average (16% of their size). That missed our marks, but beat predicting no change between like cases. The others' mean misses were: HISS 0.36 eV (17%), r²SCAN 0.39 eV (18%). At the Si and Ge of a channel, its barriers counted from H₂ in the gas were on average 0.33 eV too low (21%), and its energies to free an H atom 0.48 eV too high (18%). Some of the measured barriers count from H₂ dissolved in the oxide, which could move that first error by 0.1 eV (6%) either way. Those are all in Si, SiGe, SiC or SiO₂, and no other material's, passivant's or step's energy was checked. For SiO₂ on Si(001), the HSE06 barrier for holes from Si into amorphous SiO₂, as a mean over its interfaces, is 0.74 eV (17%) under the median of 4 laboratories' measurements. For SiO₂ on Si(001), the HSE06 barrier for electrons from the valence edge of Si into amorphous SiO₂, as a mean over its interfaces, is 0.49 eV (12%) under the median of 2 laboratories' measurements."], "members": [{"member": "H in a bond of the channel, with the charge +1", "note": "The step is Si–H + H in a bond of the channel → bare Si + H₂, in a cell of charge +1. In HSE06 the program warned that an end may lie above its minimum, which would make the barrier from it too low. In r²SCAN another route's start, with the reactants placed otherwise, lies 0.24 eV under this one's, so the barrier from there is that much higher.", "HSE06": 0.68, "HISS": 0.81, "r²SCAN": 0.64}, {"member": "H in a bond of the channel, with the charge −1", "note": "The step is Si–H + H in a bond of the channel → bare Si + H₂, in a cell of charge −1. In HSE06 and r²SCAN H260 starts on Si10 alone, and not midway in a bond.", "HSE06": 0.84, "HISS": 1.02, "r²SCAN": 0.77}, {"member": "a proton on an anion", "note": "The step is Si–H + H on an anion → bare Si + H₂, in a cell of charge +1. In HSE06 the program warned that an end may lie above its minimum, which would make the barrier from it too low. In r²SCAN another route's start, with the reactants placed otherwise, lies 0.33 eV under this one's, so the barrier from there is that much higher.", "HSE06": 0.39, "HISS": 0.49, "r²SCAN": 0.27}], "agreement": {"margin": 0.05, "all methods": {"on_each_member's_sign": {"agree": 3, "disagree": 0}, "on_each_pair's_order": {"agree": 3, "disagree": 0}}, "HISS against HSE06": {"on_each_member's_sign": {"agree": 3, "disagree": 0}, "on_each_pair's_order": {"agree": 3, "disagree": 0}, "mean_difference": 0.137, "mean_absolute_difference_as_percent_of_the_mean_size": 21.5, "mean_absolute_difference_in_changes_between_members_as_percent_of_their_mean_size": 17.8}, "r²SCAN against HSE06": {"on_each_member's_sign": {"agree": 3, "disagree": 0}, "on_each_pair's_order": {"agree": 3, "disagree": 0}, "mean_difference": -0.0767, "mean_absolute_difference_as_percent_of_the_mean_size": 12.0, "mean_absolute_difference_in_changes_between_members_as_percent_of_their_mean_size": 17.8}}}, {"quantity": "the reverse barrier, in eV", "methods_and_checks": ["Plane-wave PAW DFT, with waves that fade out about a cutoff of 510 eV and end at 561, the one k-point (¼, ¼, ¼) and 0.01 eV of Gaussian smearing. A learned potential proposed each route, and r²SCAN and HSE06 each relaxed its ends and its elastic band, unless a member's note says otherwise. The other hybrids are single points on HSE06's path, and the other functionals on r²SCAN's. Each member has its own lowest route, so the partner atoms can differ, as well as what the series changes. A route has a start and an end. Each is this route's own local minimum, with the reactants or the products side by side, and their lowest form can lie well under it. A site alone was relaxed once from the clean stack's structure, with no search for lower forms. Against 10 measured activation energies of H₂'s reaction with dangling bonds and of the H's loss, with zero-point terms, HSE06 was 0.35 eV off on average (16% of their size). That missed our marks, but beat predicting no change between like cases. The others' mean misses were: HISS 0.36 eV (17%), r²SCAN 0.39 eV (18%). At the Si and Ge of a channel, its barriers counted from H₂ in the gas were on average 0.33 eV too low (21%), and its energies to free an H atom 0.48 eV too high (18%). Some of the measured barriers count from H₂ dissolved in the oxide, which could move that first error by 0.1 eV (6%) either way. Those are all in Si, SiGe, SiC or SiO₂, and no other material's, passivant's or step's energy was checked. For SiO₂ on Si(001), the HSE06 barrier for holes from Si into amorphous SiO₂, as a mean over its interfaces, is 0.74 eV (17%) under the median of 4 laboratories' measurements. For SiO₂ on Si(001), the HSE06 barrier for electrons from the valence edge of Si into amorphous SiO₂, as a mean over its interfaces, is 0.49 eV (12%) under the median of 2 laboratories' measurements."], "members": [{"member": "H in a bond of the channel, with the charge +1", "note": "The step is Si–H + H in a bond of the channel → bare Si + H₂, in a cell of charge +1. In HSE06 the program warned that an end may lie above its minimum, which would make the barrier from it too low. In r²SCAN another route's start, with the reactants placed otherwise, lies 0.24 eV under this one's, so the barrier from there is that much higher.", "HSE06": 0.32, "HISS": 0.33, "r²SCAN": 0.38}, {"member": "H in a bond of the channel, with the charge −1", "note": "The step is Si–H + H in a bond of the channel → bare Si + H₂, in a cell of charge −1. In HSE06 and r²SCAN H260 starts on Si10 alone, and not midway in a bond.", "HSE06": 0.99, "HISS": 1.1, "r²SCAN": 0.95}, {"member": "a proton on an anion", "note": "The step is Si–H + H on an anion → bare Si + H₂, in a cell of charge +1. In HSE06 the program warned that an end may lie above its minimum, which would make the barrier from it too low. In r²SCAN another route's start, with the reactants placed otherwise, lies 0.33 eV under this one's, so the barrier from there is that much higher.", "HSE06": 0.31, "HISS": 0.33, "r²SCAN": 0.38}], "agreement": {"margin": 0.05, "all methods": {"on_each_member's_sign": {"agree": 3, "disagree": 0}, "on_each_pair's_order": {"agree": 2, "disagree": 0, "too_close_to_tell": 1}}, "HISS against HSE06": {"on_each_member's_sign": {"agree": 3, "disagree": 0}, "on_each_pair's_order": {"agree": 2, "disagree": 0, "too_close_to_tell": 1}, "mean_difference": 0.0467, "mean_absolute_difference_as_percent_of_the_mean_size": 8.6, "mean_absolute_difference_in_changes_between_members_as_percent_of_their_mean_size": 14.7}, "r²SCAN against HSE06": {"on_each_member's_sign": {"agree": 3, "disagree": 0}, "on_each_pair's_order": {"agree": 2, "disagree": 0, "too_close_to_tell": 1}, "mean_difference": 0.03, "mean_absolute_difference_as_percent_of_the_mean_size": 10.5, "mean_absolute_difference_in_changes_between_members_as_percent_of_their_mean_size": 16.2}}}, {"quantity": "the reaction energy, in eV", "methods_and_checks": ["Plane-wave PAW DFT, with waves that fade out about a cutoff of 510 eV and end at 561, the one k-point (¼, ¼, ¼) and 0.01 eV of Gaussian smearing. A learned potential proposed each route, and r²SCAN and HSE06 each relaxed its ends and its elastic band, unless a member's note says otherwise. The other hybrids are single points on HSE06's path, and the other functionals on r²SCAN's. Each member has its own lowest route, so the partner atoms can differ, as well as what the series changes. A route has a start and an end. Each is this route's own local minimum, with the reactants or the products side by side, and their lowest form can lie well under it. A site alone was relaxed once from the clean stack's structure, with no search for lower forms. Against 10 measured activation energies of H₂'s reaction with dangling bonds and of the H's loss, with zero-point terms, HSE06 was 0.35 eV off on average (16% of their size). That missed our marks, but beat predicting no change between like cases. The others' mean misses were: HISS 0.36 eV (17%), r²SCAN 0.39 eV (18%). At the Si and Ge of a channel, its barriers counted from H₂ in the gas were on average 0.33 eV too low (21%), and its energies to free an H atom 0.48 eV too high (18%). Some of the measured barriers count from H₂ dissolved in the oxide, which could move that first error by 0.1 eV (6%) either way. Those are all in Si, SiGe, SiC or SiO₂, and no other material's, passivant's or step's energy was checked. For SiO₂ on Si(001), the HSE06 barrier for holes from Si into amorphous SiO₂, as a mean over its interfaces, is 0.74 eV (17%) under the median of 4 laboratories' measurements. For SiO₂ on Si(001), the HSE06 barrier for electrons from the valence edge of Si into amorphous SiO₂, as a mean over its interfaces, is 0.49 eV (12%) under the median of 2 laboratories' measurements."], "members": [{"member": "H in a bond of the channel, with the charge +1", "note": "The step is Si–H + H in a bond of the channel → bare Si + H₂, in a cell of charge +1. In HSE06 the program warned that an end may lie above its minimum, which would make the barrier from it too low. In r²SCAN another route's start, with the reactants placed otherwise, lies 0.24 eV under this one's, so the barrier from there is that much higher.", "HSE06": 0.36, "HISS": 0.47, "r²SCAN": 0.27}, {"member": "H in a bond of the channel, with the charge −1", "note": "The step is Si–H + H in a bond of the channel → bare Si + H₂, in a cell of charge −1. In HSE06 and r²SCAN H260 starts on Si10 alone, and not midway in a bond.", "HSE06": -0.15, "HISS": -0.07, "r²SCAN": -0.18}, {"member": "a proton on an anion", "note": "The step is Si–H + H on an anion → bare Si + H₂, in a cell of charge +1. In HSE06 the program warned that an end may lie above its minimum, which would make the barrier from it too low. In r²SCAN another route's start, with the reactants placed otherwise, lies 0.33 eV under this one's, so the barrier from there is that much higher.", "HSE06": 0.08, "HISS": 0.16, "r²SCAN": -0.11}], "agreement": {"margin": 0.05, "all methods": {"on_each_member's_sign": {"agree": 2, "disagree": 1}, "on_each_pair's_order": {"agree": 3, "disagree": 0}}, "HISS against HSE06": {"on_each_member's_sign": {"agree": 3, "disagree": 0}, "on_each_pair's_order": {"agree": 3, "disagree": 0}, "mean_difference": 0.09, "mean_absolute_difference_as_percent_of_the_mean_size": 45.8, "mean_absolute_difference_in_changes_between_members_as_percent_of_their_mean_size": 5.9}, "r²SCAN against HSE06": {"on_each_member's_sign": {"agree": 2, "disagree": 1}, "on_each_pair's_order": {"agree": 3, "disagree": 0}, "mean_difference": -0.103, "mean_absolute_difference_as_percent_of_the_mean_size": 52.5, "mean_absolute_difference_in_changes_between_members_as_percent_of_their_mean_size": 31.4}}}]}